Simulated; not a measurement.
{"formula": "TaSe2", "space_group": "R3m", "property": "phonon-limited electrical resistivity", "method": {"name": "An attempt at harmonic phonons and their coupling to the electrons by linear response in r²SCAN, without spin–orbit coupling", "program": "dft", "known_error": "In our tests, several metals that have been made had an imaginary phonon in PBEsol, and of the 48 that didn't, three had one in r²SCAN."}, "notes": ["The run wasn't on the structure given, but on the one to which it relaxes again in r²SCAN without dispersion forces or moments."], "caution": "The crystal's structure or ground state is in some doubt; see the notes after the results.", "values": {"resistivity_300K_microohm_cm": null}, "structure": {"cell": {"a": 3.469, "c": 38.142}, "sites": [["Ta", "3a", 0, 0, 0], ["Ta", "3a", 0, 0, 0.1662], ["Se", "3a", 0, 0, 0.2903], ["Se", "3a", 0, 0, 0.4561], ["Se", "3a", 0, 0, 0.543], ["Se", "3a", 0, 0, 0.7097]], "relaxed_in": "r²SCAN+rVV10", "starting_structure": "a calculated one from the Materials Project"}, "ground_state": {"method": "r²SCAN+rVV10", "program": "dft", "energy_above_hull_meV_per_atom": 9, "magnetic_order": "ferromagnetic", "kind_of_order_is_decided_in_this_method": false}, "notes_on_the_results": {"notes": ["No value is given. The ground state has moments, which a run in PBEsol didn't keep, and this calculation is of the crystal without them.", "In r²SCAN it has an imaginary harmonic phonon, of 9.8i meV at q = (0.25, 0, 1) in the reciprocal axes of the cell that is given. The crystal may distort, or be held by its atoms' own motion, or the functional may be wrong. In that phonon, Ta has 73% of the atoms' mean square displacement and Se 27%. That displacement is 76% in the plane of a and b and 24% along c. Of the mean square motion between Ta and its nearest neighbours (Se), 12% is along the bonds and the rest across them.", "The remaining notes are on the crystal's structure and ground state.", "The crystal lies 9 meV per atom above another structure of this formula, a measured one (COD 2310532) in space group P6_3/mmc.", "The magnetic order is undecided, since a rougher run with opposed spins, which are slight within the atomic spheres, ended near or below parallel spins and wasn't followed up. DFT often gives a metal weak moments that the real one lacks, so this one's may not be real.", "The ground state leaves out spin–orbit coupling, which is strong on Ta, and can change or remove the moments, and with them the order and any gap."]}, "run_times": {"this_property": ["r²SCAN single point (6 atoms, 100 k-points): 7 s on 4 vCPUs (AMD EPYC).", "r²SCAN relaxation (6 atoms, 289 k-points, 6 steps): 23 s on 4 vCPUs (AMD EPYC).", "r²SCAN relaxation (6 atoms, 675 k-points, 5 steps): 11 s on 16 vCPUs (AMD EPYC).", "r²SCAN DFPT electron–phonon coupling with its ground state, Boltzmann resistivity and Eliashberg equations, stopped early after an imaginary phonon (6 atoms, 128 k-points, 16-point q-mesh): 77 s on 60 vCPUs (Intel Xeon).", "Together these used 82 vCPU-minutes."]}}